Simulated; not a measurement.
{"title": "On YF₃(010), one Y atom takes 1 Br in exchange for the surface's halide", "sort": "ligand exchange", "process": "A model of a step in thermal atomic layer etching. Materials and reagents are varied systematically, so this pair needn't be a known or workable etch.", "surface": "YF₃(010). The reacting atom is one of the top Y atoms, chosen for its low coordination. It starts with 8 F as neighbours, of which no F is terminal.", "notation": "Each energy is that of its equation's right side less the left, so it's negative where energy is released. What isn't in square brackets is a gas.", "series": [{"series": "On fluorides and fluorinated surfaces, a metal atom takes 1 Br in exchange for the surface's halide", "what_changes": "the surface", "here": "YF₃(010)"}, {"series": "On YF₃(010), one Y atom takes 1 of an anionic ligand in exchange for the surface's halide", "what_changes": "the ligand", "here": "Br"}, {"series": "On YF₃(010), one Y atom takes one Br after another", "what_changes": "their number", "here": 1}], "method": {"slab": "The slab was cut from the crystal, at r²SCAN+rVV10's lattice, as a stoichiometric and nonpolar one whose ending the learned potential PET-MAD chose. Both its sides were relaxed in r²SCAN+rVV10 before its lowest atoms were held. For this record DFT relaxed all but the 36 held atoms of the slab's 144 (Y₃₆F₁₀₈), in a periodic cell of 13.02 by 13.46 Å at 71° (1.66 nm²) that is 30 Å high.", "dft": "Plane-wave PAW DFT in our DFT code, with a cutoff of 570 eV (around which the plane waves fade out), the Γ point alone, Gaussian smearing of 0.02 eV and a dipole correction. Each gas is one molecule in a box, at the same cutoff. Structures were converged on r²SCAN+rVV10's own forces, to 0.03 eV/Å unless a doubt says otherwise, by our optimiser, in which a learned potential only chooses the next point. Each energy is then a single point with a search for lower electronic states, magnetic ones included. The values in HSE06-D3(BJ), rev-vdW-DF2, RPBE and ωB97M-V are such single points on r²SCAN+rVV10's structures, and not those methods' own minima or saddles. RPBE has no dispersion term, so can put a state that dispersion binds, as it does a large adsorbed molecule, far too high.", "search": "Each changed surface was searched with the potential PET-MAD-S 1.6, learned from r²SCAN without spin, with D3(BJ) added, in 144 to 480 relaxations from random starts, short hot dynamics, ligands placed anew and hops of anions. Only forms in which every ligand is whole and bonded to the reacting atom, and no other metal atom has moved by over 1.6 Å, were counted. Those counts include a deeper search, from new starts and with more moves of anions, for the surface without its Y atom and 3 F. The vacancy was also searched without the limit on moves, which gained 0.1 eV at most. Molecules' shapes and spins were searched with the learned potential OrbMol-v2. DFT relaxed the lowest one or few of each, and its own lowest is given. A lower form may exist.", "crystal": "The bulk crystal is YF₃ in the space group Pnma, relaxed in r²SCAN+rVV10, with a 4×3×5 mesh of k-points."}, "known_errors": ["This sort missed our check against the temperatures at which chlorosilanes and TiCl₄ begin to etch fluoride powders, which tests only an order. Over 17 cases, the energy of an atom's whole removal from one flat face in r²SCAN+rVV10 put 28 of 38 like pairs (74%) in the measured order, where the mark was 75% and chance gives 50%. Those cases rest on seven slabs, and no other ligand or sort of surface was tested.", "A search with twice the effort and another seed led DFT to a form of one of the changed surfaces over 0.1 eV lower in 11 of 46 repeated cases (by up to 1.33 eV). Those repeats were made without any deeper search. On halides, slabs with 1.5 to 2.1 times the atoms changed 12 cases' energies by 0.076 eV on average (2.1% of their mean size), and by at most 0.22. VASP, on the same structures and where it found the same total moments, changed 26 cases' energies by 0.035 eV on average (1.3% of their mean size), and by at most 0.18. A finer k-mesh changed 24 cases' energies by 0.007 eV on average (0.2% of their mean size), and by at most 0.08.", "With two or more ligands on the atom, one search alone can miss a far lower form. ", "Molecules and crystals passed our check of the changes between like cases, against measured or tabulated enthalpies, which include the vibrations that these energies lack. r²SCAN+rVV10's mean errors, with their shares of the enthalpies' mean size, were 0.17 eV (5%) for 19 sublimations of halides, 0.10 eV (9%) for 13 gaseous dimers and adducts, 0.31 eV (33%) for 9 gas reactions that each exchange two to four F for Cl (half of it from InF₃ alone) and 0.33 eV (35%) for 4 reactions that form gaseous acetylacetonates. In the first two groups its values mostly lie above the enthalpies. On r²SCAN+rVV10's structures the four shares were 4, 8, 50 and 52% in HSE06-D3(BJ); 11, 10, 39 and 46% in rev-vdW-DF2; 43, 42, 41 and 53% in RPBE; 4, 5, 35 and 24% in ωB97M-V.", "Energies are electronic ones, extrapolated to no smearing, with no zero-point, thermal or entropy terms and no spin–orbit coupling. They hold for this slab and coverage, and the slab's size wasn't varied for this case.", "These are differences between minima. No barrier was calculated, nor any decomposition of the ligands, and each gas is the one written molecule, though some would condense or form larger ones."], "values": [{"quantity": "energy to take up the last ligand from its acid", "definition": "[the starting surface] + HBr → [the surface with 1 Br on its Y atom and 1 F fewer] + HF", "eV": {"r²SCAN+rVV10": 0.07, "HSE06-D3(BJ)": -0.09, "rev-vdW-DF2": 0.15, "RPBE": 0.33, "ωB97M-V": 0.03}, "agreement": "The 4 methods with dispersion disagree on the sign, and span 0.24 eV. RPBE, without dispersion, has the same sign as r²SCAN+rVV10."}, {"quantity": "energy for the atom to leave with its ligands", "definition": "[the surface with 1 Br on its Y atom and 1 F fewer] → [the surface without its Y atom and 3 F] + YF₂Br", "eV": {"r²SCAN+rVV10": 6.43, "HSE06-D3(BJ)": 5.92, "rev-vdW-DF2": 5.48, "RPBE": 3.18, "ωB97M-V": 6.56}, "agreement": "The 4 methods with dispersion agree on the sign, and span 1.08 eV, or 17% of r²SCAN+rVV10's value. RPBE, without dispersion, has the same sign as r²SCAN+rVV10."}, {"quantity": "energy for the atom to leave as its plain halide", "definition": "[the starting surface] → [the surface without its Y atom and 3 F] + YF₃", "eV": {"r²SCAN+rVV10": 6.57, "HSE06-D3(BJ)": 5.97, "rev-vdW-DF2": 5.6, "RPBE": 3.51, "ωB97M-V": 6.66}, "agreement": "The 4 methods with dispersion agree on the sign, and span 1.06 eV, or 16% of r²SCAN+rVV10's value. RPBE, without dispersion, has the same sign as r²SCAN+rVV10."}, {"quantity": "energy of the whole removal from this site", "definition": "[the starting surface] + HBr → [the surface without its Y atom and 3 F] + YF₂Br + HF", "eV": {"r²SCAN+rVV10": 6.5, "HSE06-D3(BJ)": 5.84, "rev-vdW-DF2": 5.63, "RPBE": 3.51, "ωB97M-V": 6.59}, "agreement": "The 4 methods with dispersion agree on the sign, and span 0.96 eV, or 15% of r²SCAN+rVV10's value. RPBE, without dispersion, has the same sign as r²SCAN+rVV10."}, {"quantity": "energy of the whole removal from the bulk crystal", "definition": "[one Y atom's share of the bulk crystal] + HBr → YF₂Br + HF", "eV": {"r²SCAN+rVV10": 4.75, "HSE06-D3(BJ)": 4.37, "rev-vdW-DF2": 4.15, "RPBE": 2.62, "ωB97M-V": 4.75}, "agreement": "The 4 methods with dispersion agree on the sign, and span 0.60 eV, or 13% of r²SCAN+rVV10's value. RPBE, without dispersion, has the same sign as r²SCAN+rVV10."}, {"quantity": "energy to take up the last ligand from another reagent", "definition": "[the starting surface] + SiBr₄ → [the surface with 1 Br on its Y atom and 1 F fewer] + SiFBr₃", "eV": {"r²SCAN+rVV10": -0.48, "HSE06-D3(BJ)": -0.49, "rev-vdW-DF2": -0.33, "RPBE": -0.13, "ωB97M-V": -0.5}, "agreement": "The 4 methods with dispersion agree on the sign, and span 0.17 eV, or 35% of r²SCAN+rVV10's value. RPBE, without dispersion, has the same sign as r²SCAN+rVV10."}, {"quantity": "energy of the whole removal from this site by that reagent", "definition": "[the starting surface] + SiBr₄ → [the surface without its Y atom and 3 F] + YF₂Br + SiFBr₃", "eV": {"r²SCAN+rVV10": 5.95, "HSE06-D3(BJ)": 5.44, "rev-vdW-DF2": 5.15, "RPBE": 3.05, "ωB97M-V": 6.06}, "agreement": "The 4 methods with dispersion agree on the sign, and span 0.91 eV, or 15% of r²SCAN+rVV10's value. RPBE, without dispersion, has the same sign as r²SCAN+rVV10."}], "states": {"about": "All of these are r²SCAN+rVV10's, unless a key names another method. An atom's number is its place in the cell, and a bonded neighbour is any atom within about 1.3 times the sum of the covalent radii. A slab's gap and edges are those of the whole thin slab at its k-points, surface states and underside included, so they aren't the material's own. Where a molecule has no bound empty level, its LUMO is a state of its box. The dipole is the whole cell's, and is positive where its positive end is on top. Numbers differ from state to state. Positions are those of the reacting atom, its ligands and their bonded neighbours, or of the atoms around a vacancy, with the vacuum along +z.", "each": [{"state": "the starting surface", "formula": "Y₃₆F₁₀₈", "bonded_neighbours_Å": {"Y27": "8 F at 2.22 to 2.46"}, "bonds_that_tie_it_to_the_surface_Å": {"Y27": [2.22, 2.22, 2.26, 2.27, 2.28, 2.32, 2.39, 2.46]}, "bader_charges_e": {"Y27": 2.43}, "gap_eV": {"r²SCAN+rVV10": 7.86, "HSE06-D3(BJ)": 9.2}, "band_edges_from_the_vacuum_eV": {"r²SCAN+rVV10": {"highest_filled": -9.48, "lowest_empty": -1.62}, "HSE06-D3(BJ)": {"highest_filled": -10.58, "lowest_empty": -1.39}}, "dipole_e_Å": 0.01, "positions_Å": "Y27 10.50 5.57 14.11; F57 12.57 6.51 14.15; F61 10.30 7.43 12.80; F67 8.23 6.51 14.16; F95 11.31 3.32 14.16; F101 11.38 5.33 11.98; F102 9.23 4.24 12.80; F124 10.25 7.39 15.37; F128 9.29 4.20 15.37"}, {"state": "the surface with 1 Br on its Y atom and 1 F fewer", "formula": "Y₃₆BrF₁₀₇", "other_starts_relaxed_by_dft_lie_higher_by_eV": [0.0], "bonded_neighbours_Å": {"Y27": "F127 2.22, F101 2.24, F57 2.28, F61 2.28, F100 2.30, F94 2.32, F123 2.48, Br144 2.89"}, "bonds_that_tie_it_to_the_surface_Å": {"Y27": [2.22, 2.24, 2.28, 2.28, 2.3, 2.32, 2.48]}, "ligands'_bonds_to_metal_atoms_Å": ["Br: Br144–Y11 2.92, Br144–Y27 2.89"], "rise_from_its_starting_place_Å": -0.01, "bader_charges_e": {"Y27": 2.39, "Br144": -0.72}, "gap_eV": {"r²SCAN+rVV10": 6.01, "HSE06-D3(BJ)": 6.84}, "band_edges_from_the_vacuum_eV": {"r²SCAN+rVV10": {"highest_filled": -7.85, "lowest_empty": -1.85}, "HSE06-D3(BJ)": {"highest_filled": -8.4, "lowest_empty": -1.56}}, "dipole_e_Å": -0.16, "positions_Å": "Y11 9.01 8.81 14.09; Y27 10.55 5.48 14.11; F57 12.62 6.42 14.03; F61 10.34 7.41 12.91; F94 11.31 3.29 14.13; F100 11.35 5.30 11.96; F101 9.23 4.22 12.81; F123 8.31 6.54 14.23; F127 9.30 4.14 15.36; Br144 10.63 7.51 16.15"}, {"state": "HBr", "formula": "HBr", "bonded_neighbours_Å": {"H1": "Br2 1.42"}, "bader_charges_e": {"H1": 0.13, "Br2": -0.13}}, {"state": "HF", "formula": "HF", "bonded_neighbours_Å": {"H1": "F2 0.92"}, "bader_charges_e": {"H1": 0.72, "F2": -0.72}}, {"state": "the surface without its Y atom and 3 F", "formula": "Y₃₅F₁₀₅", "other_starts_relaxed_by_dft_lie_higher_by_eV": [0.08, 0.15], "bonded_neighbours_Å": {"F100": "Y27 2.15, Y29 2.22", "F60": "Y11 2.14, Y12 2.28", "F99": "Y12 2.16, Y26 2.18", "F124": "Y11 2.20, Y30 2.24", "F93": "Y25 2.17, Y27 2.21", "Y27": "F100 2.15, F96 2.20, F93 2.21, F103 2.22, F107 2.28, F125 2.28, F102 2.41", "Y11": "F60 2.14, F124 2.20, F70 2.23, F121 2.24, F64 2.25, F66 2.28, F57 2.48", "F56": "Y8 2.17, Y34 2.24"}, "gap_eV": {"r²SCAN+rVV10": 7.24, "HSE06-D3(BJ)": 8.47}, "dipole_e_Å": 0.33, "positions_Å": "Y11 9.01 8.77 13.99; Y27 9.16 2.35 14.03; F56 13.67 7.05 15.16; F60 10.40 7.58 12.88; F93 11.24 2.96 14.44; F99 11.41 5.34 11.85; F100 9.31 4.11 12.81; F124 8.19 6.81 14.54"}, {"state": "YF₂Br", "formula": "YBrF₂", "bonded_neighbours_Å": {"Y1": "F2 1.98, F3 1.98, Br4 2.63"}, "bader_charges_e": {"Y1": 2.25, "F2": -0.76, "F3": -0.76, "Br4": -0.74}, "homo_lumo_gap_eV": {"r²SCAN+rVV10": 4.52, "HSE06-D3(BJ)": 5.03}, "positions_Å": "Y1 7.88 7.40 8.25; F2 7.95 6.55 6.46; F3 6.60 6.62 9.54; Br4 9.40 9.44 8.88"}, {"state": "YF₃", "formula": "YF₃", "bonded_neighbours_Å": {"Y1": "F2 1.99, F4 1.99, F3 1.99"}, "bader_charges_e": {"Y1": 2.32, "F4": -0.77}}, {"state": "SiBr₄", "formula": "SiBr₄", "bonded_neighbours_Å": {"Si1": "Br4 2.19, Br3 2.19, Br5 2.19, Br2 2.19"}, "bader_charges_e": {"Si1": 2.72, "Br5": -0.68}}, {"state": "SiFBr₃", "formula": "SiBr₃F", "bonded_neighbours_Å": {"Si1": "F2 1.58, Br3 2.18, Br4 2.18, Br5 2.18"}, "bader_charges_e": {"Si1": 2.94, "F2": -0.86, "Br5": -0.69}}]}, "run_times": ["r²SCAN+rVV10 relaxation in our DFT code, with the learned potential PET-MAD choosing the steps, 9 runs (140 to 144 atoms): 48 to 105 s each on 16 vCPUs (AMD EPYC, Intel Xeon).", "r²SCAN+rVV10 single point in our DFT code, with a search for lower electronic states, 9 runs (140 to 144 atoms): 97 to 449 s each on 16 vCPUs (AMD EPYC, AMD EPYC 9755, Intel Xeon).", "search for low forms with the learned potential PET-MAD and D3(BJ), 5 runs (140 to 144 atoms): 1,145 to 5,103 s each on 16 vCPUs (AMD EPYC, Intel Xeon).", "search for low forms with the learned potential PET-MAD and D3(BJ) (144 atoms): 2,673 s on 32 vCPUs (AMD EPYC).", "rev-vdW-DF2 single point in our DFT code, with a search for lower electronic states, 4 runs (140 to 144 atoms): 47 to 129 s each on 16 vCPUs (AMD EPYC, AMD EPYC 9755).", "RPBE single point in our DFT code, with a search for lower electronic states, 4 runs (140 to 144 atoms): 35 to 68 s each on 16 vCPUs (AMD EPYC, Intel Xeon).", "HSE06-D3(BJ) single point in our DFT code, with a search for lower electronic states, 2 runs (140 to 144 atoms): 19 to 22 s each on one H200.", "ωB97M-V single point in our DFT code, with a search for lower electronic states, 2 runs (140 to 144 atoms): 54 s each on one H200.", "HSE06-D3(BJ) single point in our DFT code, with a search for lower electronic states (144 atoms): 724 s on 16 vCPUs (Intel Xeon).", "ωB97M-V single point in our DFT code, with a search for lower electronic states (144 atoms): 6,410 s on 16 vCPUs (Intel Xeon).", "search for a molecule's low forms with the learned potential OrbMol-v2, 6 runs (2 to 5 atoms): 9 to 17 s each on 8 vCPUs (AMD EPYC, Intel Xeon).", "r²SCAN+rVV10 relaxation of a molecule in our DFT code, with the learned potential OrbMol-v2 choosing the steps, 6 runs (2 to 5 atoms): 12 to 31 s each on 16 vCPUs (AMD EPYC, Intel Xeon).", "r²SCAN+rVV10 single point of a molecule in our DFT code, with a search for lower electronic states, 6 runs (2 to 5 atoms): 32 to 67 s each on 8 vCPUs (AMD EPYC, AMD EPYC 9755).", "rev-vdW-DF2 single point of a molecule in our DFT code, with a search for lower electronic states, 6 runs (2 to 5 atoms): 18 to 72 s each on 8 vCPUs (AMD EPYC, Intel Xeon).", "RPBE single point of a molecule in our DFT code, with a search for lower electronic states, 6 runs (2 to 5 atoms): 9 to 44 s each on 8 vCPUs (AMD EPYC, Intel Xeon).", "HSE06-D3(BJ) single point of a molecule in our DFT code, with a search for lower electronic states, 3 runs (2 to 4 atoms): 19 to 25 s each on 8 vCPUs (AMD EPYC).", "ωB97M-V single point of a molecule in our DFT code, with a search for lower electronic states, 3 runs (2 to 4 atoms): 59 to 103 s each on 8 vCPUs (AMD EPYC).", "HSE06-D3(BJ) single point in our DFT code, with a search for lower electronic states (140 atoms): 21 s on one H100.", "ωB97M-V single point in our DFT code, with a search for lower electronic states (140 atoms): 56 s on one H100.", "HSE06-D3(BJ) single point of a molecule in our DFT code, with a search for lower electronic states (4 atoms): 65 s on 16 vCPUs (Intel Xeon).", "ωB97M-V single point of a molecule in our DFT code, with a search for lower electronic states (4 atoms): 175 s on 16 vCPUs (Intel Xeon).", "HSE06-D3(BJ) single point of a molecule in our DFT code, with a search for lower electronic states, 2 runs (5 atoms): 11 s each on one H200.", "ωB97M-V single point of a molecule in our DFT code, with a search for lower electronic states (5 atoms): 17 s on one H100.", "ωB97M-V single point of a molecule in our DFT code, with a search for lower electronic states (5 atoms): 17 s on one H200.", "r²SCAN+rVV10 single point of the bulk crystal in our DFT code, with a search for lower electronic states (16 atoms): 11 s on 16 vCPUs (AMD EPYC).", "rev-vdW-DF2 single point of the bulk crystal in our DFT code, with a search for lower electronic states (16 atoms): 7 s on 16 vCPUs (AMD EPYC).", "RPBE single point of the bulk crystal in our DFT code, with a search for lower electronic states (16 atoms): 6 s on 16 vCPUs (AMD EPYC).", "HSE06-D3(BJ) single point of the bulk crystal in our DFT code, with a search for lower electronic states (16 atoms): 19 s on one H100.", "ωB97M-V single point of the bulk crystal in our DFT code, with a search for lower electronic states (16 atoms): 21 s on one H100."]}